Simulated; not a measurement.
{"formula": "Li3Y3ZrSe8", "space_group": "R-3m", "property": "refractive index and optical absorption", "method": {"name": "r²SCAN by independent particles, moved to HSE06's gap, without excitons, local fields, phonons or spin–orbit coupling", "program": "dft", "known_error": "In our tests on 54 crystals with direct gaps over 1.2 eV, it missed the refractive index measured below the gap by 3% on average, while Abbe numbers were about a quarter too high, and absorption near the edge was often only half the measured."}, "notes": ["The onsets share the error of HSE06's gap. In our tests on 150 semiconductors to which it gave 1 to 4 eV, HSE06 missed the measured gap by 0.3 eV on average, and was up to about 1 eV too narrow in ionic ones.", "The remaining notes are on the crystal's structure and ground state.", "The gap in r²SCAN is typically 20 to 30% too narrow, by our tests."], "caution": "Some of these results are doubtful; see the notes after them.", "values": {"refractive_index_at_long_wavelengths": 2.55, "electronic_permittivity": 6.51, "refractive_index_at_589_nm": 2.85, "refractive_index_at_589_nm_by_polarisation": {"across c": 2.94, "along c": 2.66}, "birefringence_at_long_wavelengths": 0.165, "birefringence_at_589_nm": 0.278, "abbe_number": null, "onset_of_direct_absorption_at_1_per_μm_eV": 2.25, "onset_above_band_gap_eV": 0.26, "onset_of_direct_absorption_at_10_per_μm_eV": 2.94, "direct_absorption_at_589_nm_per_μm": 0.19, "efficiency_of_an_ideal_solar_cell_0.5_μm_thick_by_direct_absorption_percent": 15.7}, "structure": {"cell": {"a": 8.056, "c": 19.443}, "sites": [["Li", "9d", 0.5, 0, 0.5], ["Y", "9e", 0.5, 0, 0], ["Zr", "3a", 0, 0, 0], ["Se", "6c", 0, 0, 0.249], ["Se", "18h", 0.1589, 0.8411, 0.0811]], "relaxed_in": "r²SCAN", "starting_structure": "a calculated one from the Alexandria database"}, "ground_state": {"method": "r²SCAN", "program": "dft", "energy_above_hull_meV_per_atom": 4, "magnetic_order": "none"}, "notes_on_the_results": {"notes": ["Every transition is moved up by 0.43 eV, which makes the least direct gap 2.00 eV, as in HSE06. That is also its band gap, to within 0.02 eV.", "The transition across r²SCAN's least direct gap, at Γ, is weak: its Kane energy 2|p|²/m is 0.05 eV, as a mean over polarisations (0.00 across c and 0.16 along c). The first transition at that point whose mean Kane energy is 1 eV or more lies 1.26 eV higher.", "Some polarisation reaches 1 per μm at 2.22 eV, and at 2.44 eV all of them do, a spread of 0.22 eV. By axis, it is first reached at 2.22 eV across c and 2.44 eV along c.", "Up to 9 eV, the mean ε₂, smoothed by 0.1 eV, has peaks of 7.4 at 3.4 eV and 9.5 at 5.8 eV.", "Light of 589 nm lies above the direct gap, so the index there is the real part of a complex one, which we haven't tested and which can change fast with the wavelength. The mean index rises by 0.2893 from 656 to 486 nm, for an Abbe number of 6.4, which doesn't count, since the crystal absorbs at or near those wavelengths.", "Sunlight (AM1.5G) offers 15.0 mA/cm² above the band gap of 1.98 eV, of which a film 500 nm thick on a mirror, with no reflection at its front, absorbs 10.2. With only the radiative loss of a perfect absorber with that gap, a film's efficiency would be 15.7%.", "Spin–orbit coupling, which is left out, narrows the least direct gap by 0.14 eV, and may move the onsets by as much."]}, "run_times": {"this_property": ["HSE06 single point with band energies (15 atoms, 3×3×3 k-mesh, bands at 4 k-points): 42 s on 16 vCPUs (Intel Xeon).", "r²SCAN single point with independent-particle optics (15 atoms, 4×4×4 k-mesh, 178 bands, k·p interpolation between the k-points): 99 s on 4 vCPUs (Intel Xeon).", "r²SCAN single point with independent-particle optics (15 atoms, 4×4×4 k-mesh, 1 k-point for the optics, 47 empty bands): 33 s on 4 vCPUs (Intel Xeon).", "Together these used 20 vCPU-minutes."]}}